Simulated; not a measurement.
{"formula": "YPt6Ga", "space_group": "P4/mmm", "property": "optical response and colour of a metal", "method": {"name": "r²SCAN", "program": "dft", "known_error": "In our tests on 21 metals, its reflectance near 633 nm missed the measured one by 4 percentage points in the median, but by 19 to 28 in copper, TiN and AuAl₂, and in an earlier test by 38 in VN."}, "notes": ["The spectrum is that of independent particles, without local fields or spin–orbit coupling. The free electrons' damping isn't calculated, but taken as 0.1 eV. The transitions between bands are smeared by 0.1 eV, and their lifetimes, which would smooth peaks and dips, are left out.", "A reflectance is a flat surface's at normal incidence, and the colour is that of its mirror reflection in daylight. They and ε are means over polarisations. The film is free-standing and has that mean ε, and the sunlight is AM1.5G. The sphere is far smaller than the wavelength, and a value for a range is a mean over photon energy.", "The lowest plasmon is taken as the first energy at which ε₁ rises through zero with an ε₂ under 2, or under 5 if that zero is sharp."], "values": {"unscreened_plasma_energy_of_free_electrons_eV": 4.32, "least_unscreened_plasma_energy_over_polarisations_eV": 4.22, "polarisation_of_plasmon_and_onset": "none, as they are those of the mean ε", "lowest_plasmon_eV": null, "interband_onset_eV": null, "reflectance_percent": {"450 nm": 59, "550 nm": 56, "633 nm": 56, "650 nm": 56}, "permittivity_at_633_nm": {"ε1": 7.0, "ε2": 27}, "interband_ε2": {"0.5 eV": 24, "0.75 eV": 30, "1 eV": 32, "1.25 eV": 32, "1.5 eV": 27, "2 eV": 27, "3 eV": 17, "5 eV": 8.7}, "colour_CIELAB": {"L*": 80, "a*": 2, "b*": -3, "C*": 4}, "sunlight_absorbed_by_an_opaque_piece_percent": 42, "daylight_through_a_10_nm_film_percent": 16, "width_of_hyperbolic_range_eV": 0.0, "absorption_of_a_small_sphere_in_water_um2_per_um3": {"400 to 700 nm": 10, "700 to 1350 nm": 4.3}, "mean_interband_ε2_from_800_to_2500_nm": 30}, "structure": {"cell": {"a": 4.036, "c": 7.899}, "sites": [["Y", "1a", 0, 0, 0], ["Pt", "1c", 0.5, 0.5, 0], ["Pt", "1d", 0.5, 0.5, 0.5], ["Pt", "4i", 0, 0.5, 0.2657], ["Ga", "1b", 0, 0, 0.5]], "relaxed_in": "r²SCAN", "starting_structure": "a calculated one from the Alexandria database"}, "ground_state": {"method": "r²SCAN", "program": "dft", "energy_above_hull_meV_per_atom": 17, "magnetic_order": "none"}, "notes_on_the_results": {"notes": ["The free electrons' plasma energy is 4.32 eV (4.4 across c and 4.2 along c). The mean ε₁ first rises through zero at 0.74 eV, but with an ε₂ of 35 that is too damped to count as a plasmon. The mean ε has no plasmon up to 24 eV.", "Up to 8 eV, the mean ε₂ of the transitions between bands has a local peak of 34 at 1.1 eV. It is already over 1 at 0.3 eV, the lowest energy that is looked at, so no onset is given.", "At 633 nm, by axis, ε is 11 + 28i across c and −0.81 + 25i along c. Depending on the polarisation, it reflects 55% across c and 58% along c, a contrast of 3 points.", "The absorption of a small sphere of it in water has no strong, clear peak between 0.5 and 5 eV, but rises to 58 μm² per μm³ by 5 eV. The sphere's plasmon needs ε₁ near −3.5 and a small ε₂.", "From 1.81 eV to 2.21 eV, ε₁ is negative for one polarisation and positive for another, and that is the widest of several such stretches. But to count as hyperbolic it has to be larger in size than ε₂ in both, and no such range is 0.05 eV wide. Within that stretch it comes nearest at 2.04 eV, where ε is 9.3 + 28i across c and −1.1 + 24i along c."]}, "run_times": {"this_property": ["r²SCAN single point with independent-particle optics (8 atoms, 486 k-points, 142 bands, k·p interpolation between the k-points): 1.7 min on 4 vCPUs (AMD EPYC)."]}}